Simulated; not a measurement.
{"formula": "Ba5As3", "space_group": "P6_3/mcm", "property": "a calculation that gave no result", "of": {"calculation": "magnetocrystalline anisotropy", "settings": {"functional": "r2SCAN", "self-consistent": false}}, "method": {"name": "magnetocrystalline anisotropy, for the crystal as relaxed in r²SCAN+rVV10", "program": "dft"}, "notes": ["The remaining notes are on the crystal's structure and ground state.", "r²SCAN+rVV10 can choose the wrong magnetic order, or give one to a crystal that really has none."], "caution": "The crystal's structure or ground state is in some doubt; see the notes after the results.", "structure": {"cell": {"a": 9.472, "c": 7.598}, "sites": [["Ba", "4d", "1/3", "2/3", 0], ["Ba", "6g", 0.2574, 0, 0.25], ["As", "6g", 0.6079, 0, 0.25]], "relaxed_in": "r²SCAN+rVV10", "starting_structure": "a calculated one from the Materials Project"}, "ground_state": {"method": "r²SCAN+rVV10", "program": "dft", "energy_above_hull_meV_per_atom": 0, "magnetic_order": "ferromagnetic", "kind_of_order_is_decided_in_this_method": false}, "notes_on_the_results": {"notes": ["The anisotropy is not settled, since in r²SCAN the moments shrink to 0.06 μB or less, from 0.06 in the ground state.", "The remaining notes are on the crystal's structure and ground state.", "In r²SCAN+rVV10, a gap as narrow as this crystal's is often half the real one, or less."]}, "run_times": {"this_calculation": ["r²SCAN single point with force-theorem magnetic anisotropy, stopped by an error (16 atoms, 36 k-points, spin-polarised): 56 s on 16 vCPUs (AMD EPYC).", "r²SCAN single point (16 atoms, 36 k-points, spin-polarised): 40 s on 4 vCPUs (AMD EPYC).", "Together these used 18 vCPU-minutes."]}}